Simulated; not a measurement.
{"formula": "RuAuAl2", "space_group": "P4/mmm", "property": "relaxed structure and formation energy", "method": {"name": "r²SCAN", "program": "our DFT code", "known_error": "On alloys and other crystals with few anions or none in our tests, it missed measured formation enthalpies by 0.05 eV per atom and volumes by 1.5% on average. Its competing phases and elements may have used any of our builds. Put on one zero, their energies agreed within 0.13 meV per atom in nine of ten, but about one magnetic run in fifty ended in another state."}, "notes": ["A learned potential took the relaxation's first steps, and DFT finished it. No distortion of lower symmetry was looked for, except any that an order of spins or orbitals brings, so the crystal may be unstable against one.", "The values with spin–orbit coupling rest on a further run, with no atom moved. All the others leave it out. In our tests on six compounds, our DFT code and VASP differed by 0.01 eV per atom on average in the coupling's effect on the formation energy.", "The hull is built from a list of measured and predicted phases of these elements, in the same method. Most of those were relaxed by a learned potential and then loosely by DFT, which in a few left the potential's cell as it was.", "In our tests the cohesive energies of 22 transition metals missed by 0.4 eV per atom on average, and a compound carries its elements' errors in proportion.", "The states at the Fermi level are averaged over about 0.1 eV.", "The formation energy is relative to hcp Ru, fcc Au and fcc Al.", "Our list of phases has no other structure of this formula, so none was compared."], "values": {"formation_energy_eV_per_atom": -0.615, "energy_above_hull_meV_per_atom": 14, "cohesive_energy_eV_per_atom": 4.84, "band_gap_eV": 0.0, "states_at_fermi_level_per_eV_per_atom": 0.26, "unenhanced_sommerfeld_coefficient_mJ_per_K2_per_mol_of_atoms": 0.62, "density_g_per_cm3": 10.16, "volume_Å3_per_atom": 14.38, "magnetic_order": "none", "formation_energy_with_spin_orbit_eV_per_atom": -0.629, "band_gap_with_spin_orbit_eV": 0.0, "states_at_fermi_level_with_spin_orbit_per_eV_per_atom": 0.26, "dimensions_of_bonding": 3, "is_polar": false, "nearest_neighbours_Å": {"Ru–Al": 2.59, "Au–Al": 2.72}, "neighbours": {"Ru": "8 Al at 2.59 Å, 2 Au at 2.93 Å and 4 Ru at 3.13 Å", "Au": "8 Al at 2.72 Å, 2 Ru at 2.93 Å and 4 Au at 3.13 Å", "Al": "4 Ru at 2.59 Å, 6 Al (1 at 2.69, 4 at 3.13 and 1 at 3.17 Å) and 4 Au at 2.72 Å"}, "lowest_mixture_of_other_formulas": [{"formula": "Ru2AuAl3", "space_group": "Cmmm", "share_of_atoms": 0.75, "formation_energy_eV_per_atom": -0.703, "structure_is_by_analogy": true}, {"formula": "Au7Al4", "space_group": "P2_1/m", "share_of_atoms": 0.138, "formation_energy_eV_per_atom": -0.349, "structure_is_from": "our own calculations"}, {"formula": "AuAl2", "space_group": "Fm-3m", "share_of_atoms": 0.113, "formation_energy_eV_per_atom": -0.483, "structure_is_from": "the Materials Project"}], "energy_above_that_mixture_meV_per_atom": 14}, "structure": {"cell": {"a": 3.134, "c": 5.857}, "sites": [["Ru", "1a", 0, 0, 0], ["Au", "1b", 0, 0, 0.5], ["Al", "2h", 0.5, 0.5, 0.2295]], "relaxed_in": "r²SCAN", "before_relaxation": {"source": "a calculated one from the Alexandria database", "space_group": "P4/mmm", "cell": {"a": 3.145, "c": 5.969}, "sites": [["Ru", "1a", 0, 0, 0], ["Au", "1b", 0, 0, 0.5], ["Al", "2h", 0.5, 0.5, 0.2278]]}}, "notes_on_the_results": {"notes": ["The relaxed crystal is itself among the listed phases, one from Alexandria.", "No lower state came from starting with parallel spins."]}, "run_times": {"relaxation_and_ground_state": ["The learned potential PET-MAD, first guess at the structure, which DFT may not use (4 atoms): 23 s on 4 vCPUs (AMD EPYC).", "Our DFT code, r²SCAN single point, 4 runs (4 atoms): from 4 s (512 k-points, light settings) to 7 s (512 k-points, spin-polarised, light settings) on 4 vCPUs (AMD EPYC), summing to 21 s.", "Our DFT code, r²SCAN relaxation (4 atoms, 648 k-points, 8 steps): 7 s on 4 vCPUs (AMD EPYC).", "Our DFT code, r²SCAN relaxation (4 atoms, 3,600 k-points, 6 steps): 12 s on 16 vCPUs (AMD EPYC).", "Our DFT code, r²SCAN single point with band energies (4 atoms, 810 k-points, bands at 337 k-points): 5 s on 4 vCPUs (AMD EPYC).", "Our DFT code, r²SCAN single point with density of states (4 atoms, 2,744 k-points): 13 s on 4 vCPUs (AMD EPYC).", "Our DFT code, r²SCAN+SOC single point with density of states (4 atoms, 2,744 k-points): 12 s on 16 vCPUs (AMD EPYC).", "Together these used 11 vCPU-minutes."]}}